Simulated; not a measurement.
{"formula": "CaMg2Ge2", "space_group": "P4/nmm", "property": "optical response and colour of a metal", "method": {"name": "r²SCAN", "program": "dft", "known_error": "In our tests on 21 metals, its reflectance near 633 nm missed the measured one by 4 percentage points in the median, but by 19 to 28 in copper, TiN and AuAl₂, and in an earlier test by 38 in VN."}, "notes": ["The spectrum is that of independent particles, without local fields or spin–orbit coupling. The free electrons' damping isn't calculated, but taken as 0.1 eV. The transitions between bands are smeared by 0.1 eV, and their lifetimes, which would smooth peaks and dips, are left out.", "A reflectance is a flat surface's at normal incidence, and the colour is that of its mirror reflection in daylight. They and ε are means over polarisations. The film is free-standing and has that mean ε, and the sunlight is AM1.5G. The sphere is far smaller than the wavelength, and a value for a range is a mean over photon energy. The dip is the lowest clear local minimum from 390 to 750 nm, and its place is only rough.", "The lowest plasmon is taken as the first energy at which ε₁ rises through zero with an ε₂ under 2, or under 5 if that zero is sharp. The strongest peak of energy loss can lie far higher."], "caution": "The crystal's structure or ground state is in some doubt; see the notes after the results.", "values": {"unscreened_plasma_energy_of_free_electrons_eV": 4.7, "least_unscreened_plasma_energy_over_polarisations_eV": 0.84, "polarisation_of_plasmon_and_onset": "across c", "lowest_plasmon_eV": 1.65, "interband_onset_eV": null, "width_of_clear_window_above_plasmon_eV": 0.0, "reflectance_percent": {"450 nm": 54, "550 nm": 44, "633 nm": 36, "650 nm": 35}, "permittivity_at_633_nm": {"ε1": 13, "ε2": 10}, "dip_in_reflectance": {"wavelength_nm": 720, "reflectance_percent": 33}, "interband_ε2": {"0.5 eV": 16, "0.75 eV": 9.6, "1 eV": 6.5, "1.25 eV": 4.4, "1.5 eV": 3.6, "2 eV": 11, "3 eV": 22, "5 eV": 6.3}, "colour_CIELAB": {"L*": 72, "a*": -3, "b*": -10, "C*": 11}, "sunlight_absorbed_by_an_opaque_piece_percent": 46, "daylight_through_a_10_nm_film_percent": 26, "width_of_hyperbolic_range_eV": 1.17, "absorption_of_a_small_sphere_in_water_um2_per_um3": {"400 to 700 nm": 9.6, "700 to 1350 nm": 10}, "mean_interband_ε2_from_800_to_2500_nm": 7.3}, "structure": {"origin_choice": 2, "cell": {"a": 4.452, "c": 11.256}, "sites": [["Ca", "2c", 0.25, 0.25, 0.2584], ["Mg", "2a", 0.75, 0.25, 0], ["Mg", "2c", 0.25, 0.25, 0.6331], ["Ge", "2b", 0.75, 0.25, 0.5], ["Ge", "2c", 0.25, 0.25, 0.8597]], "relaxed_in": "r²SCAN", "starting_structure": "a calculated one from the Open Quantum Materials Database"}, "ground_state": {"method": "r²SCAN", "program": "dft", "energy_above_hull_meV_per_atom": 98, "magnetic_order": "none"}, "notes_on_the_results": {"notes": ["The free electrons' plasma energy is 4.70 eV (5.7 across c and 0.8 along c). The plasmon is given for light polarised across c, where the crystal conducts best. With the transitions between bands, the lowest plasmon lies at 1.65 eV, where that polarisation's ε₁ rises through zero and ε₂, with the free electrons' part, is 4.4. With such a loss a zero counts only if its width is under a fifth of its energy, and this one's width is 0.33 eV. By axis, the lowest plasmons are: 1.65 eV across c and none under 8 eV (a zero at 0.10 eV is too damped) along c.", "Up to 8 eV, the mean ε₂ of the transitions between bands has a local peak of 24 at 2.8 eV. For light polarised across c, the ε₂ of the transitions between bands is already over 1 at 0.3 eV, the lowest energy that is looked at, so no onset is given. It is over 1 at the plasmon, so no clear window, in which it would stay under 1, opens there.", "At 633 nm, by axis, ε is 5.8 + 6.0i across c and 29 + 19i along c. Depending on the polarisation, it reflects 28% across c and 52% along c, a contrast of 24 points.", "Between 0.5 and 5 eV, a small sphere of it in water absorbs with its most prominent peak at 1.54 eV, where its cross-section for each volume is 27 μm² per μm³ and ε is −3.3 + 4.1i for the polarisation that absorbs most. By 5 eV that cross-section has risen further, to 81. The sphere's plasmon needs ε₁ near −3.5 and a small ε₂.", "From 0.34 eV to 1.51 eV the crystal is hyperbolic: ε₁ is negative for one polarisation and positive for another, and in both larger in size than ε₂. The loss matters least at 0.68 eV, where ε is −65 + 25i across c and 15 + 4.0i along c. Its lower end is set by the positive ε₁, and just beyond it ε is 9.0 + 9.9i along c. Its upper end is set by the negative ε₁, and just beyond it ε is −4.0 + 4.2i across c.", "The remaining notes are on the crystal's structure and ground state.", "Another structure of this formula, one built by analogy with a form of CaZn₂Ge₂, in space group I4/mmm, lies 54 meV per atom below the crystal."]}, "run_times": {"this_property": ["r²SCAN single point with independent-particle optics (10 atoms, 256 k-points, 128-point k-mesh for the optics, 134 bands, k·p interpolation between the k-points): 74 s on 4 vCPUs (Intel Xeon)."]}}